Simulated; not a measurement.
{"formula": "Nb2PS10", "space_group": "P2_12_12", "property": "one free layer's structure and bands, and the energy to peel it off the crystal", "method": {"name": "r²SCAN+rVV10, with HSE06 for the gap that is marked so", "program": "dft", "known_error": "In our tests its exfoliation energies lay within the wide scatter of measurements for three crystals and 35% under the one measurement for a fourth, the gaps of 11 monolayers were on average a fifth narrower than tunnelling spectra give on a substrate (which itself narrows them), and the ionisation energies of three dichalcogenides were within 0.15 eV of the usual values on a substrate, so that with the narrow gaps their affinities came out 0.4 to 0.6 eV too large, while wide-gap BN's ionisation energy was 1.5 eV too small. Those tests were all without HSE06."}, "notes": ["X lies along the layer's a, and Y along its b.", "The layer's values leave out spin–orbit coupling.", "The shortest contact between the crystal's layers is S–S.", "The layer was relaxed with about 14 Å of vacuum between its images, keeping its symmetry, and wasn't tested for distortions or unstable vibrations. Its cell is converged to about 0.3% by its stress, with any steps made between relaxations in fixed cells.", "The space group and the ground state are the bulk crystal's, as are the sizes of the errors in the later notes, though their warnings about the method hold for the layer too.", "The remaining notes are on the crystal's structure and ground state.", "The gap in r²SCAN+rVV10 is typically 20 to 30% too narrow, by our tests."], "caution": "Some of these results are doubtful; see the notes after them.", "structure": {"free_layer": {"layer_group_in_its_standard_setting": "p2_12_12", "cell": {"a": 12.877, "b": 13.91, "gamma": 90.0}, "columns": ["element", "x", "y", "height_Å"], "atoms": [["Nb", 0.2839, 0.7513, -0.571], ["Nb", 0.7161, 0.2487, -0.571], ["Nb", 0.4238, 0.2528, -0.426], ["Nb", 0.5762, 0.7472, -0.426], ["Nb", 0.0762, 0.7528, 0.426], ["Nb", 0.9238, 0.2472, 0.426], ["Nb", 0.2161, 0.2513, 0.571], ["Nb", 0.7839, 0.7487, 0.571], ["P", 0.439, 0.8492, -2.734], ["P", 0.561, 0.1508, -2.734], ["P", 0.061, 0.3492, 2.734], ["P", 0.939, 0.6508, 2.734], ["S", 0.4267, 0.9702, -4.0], ["S", 0.5733, 0.0298, -4.0], ["S", 0.3047, 0.7808, -3.132], ["S", 0.6953, 0.2192, -3.132], ["S", 0.4262, 0.2205, -2.991], ["S", 0.5738, 0.7795, -2.991], ["S", 0.1382, 0.6485, -1.447], ["S", 0.8618, 0.3515, -1.447], ["S", 0.2814, 0.3612, -1.214], ["S", 0.7186, 0.6388, -1.214], ["S", 0.0752, 0.1828, -0.975], ["S", 0.9248, 0.8172, -0.975], ["S", 0.4297, 0.6239, -0.893], ["S", 0.5703, 0.3761, -0.893], ["S", 0.4329, 0.8811, -0.727], ["S", 0.5671, 0.1189, -0.727], ["S", 0.1649, 0.8937, -0.638], ["S", 0.8351, 0.1063, -0.638], ["S", 0.3084, 0.1096, -0.383], ["S", 0.6916, 0.8904, -0.383], ["S", 0.1916, 0.6096, 0.383], ["S", 0.8084, 0.3904, 0.383], ["S", 0.3351, 0.3937, 0.638], ["S", 0.6649, 0.6063, 0.638], ["S", 0.0671, 0.3811, 0.727], ["S", 0.9329, 0.6189, 0.727], ["S", 0.0703, 0.1239, 0.893], ["S", 0.9297, 0.8761, 0.893], ["S", 0.4248, 0.6828, 0.975], ["S", 0.5752, 0.3172, 0.975], ["S", 0.2186, 0.8612, 1.214], ["S", 0.7814, 0.1388, 1.214], ["S", 0.3618, 0.1485, 1.447], ["S", 0.6382, 0.8515, 1.447], ["S", 0.0738, 0.7205, 2.991], ["S", 0.9262, 0.2795, 2.991], ["S", 0.1953, 0.2808, 3.132], ["S", 0.8047, 0.7192, 3.132], ["S", 0.0733, 0.4702, 4.0], ["S", 0.9267, 0.5298, 4.0]], "relaxed_in": "r²SCAN+rVV10"}, "bulk_crystal": {"cell": {"a": 12.991, "b": 13.84, "c": 7.195}, "sites": [["Nb", "4c", 0.0827, 0.2457, 0.4394], ["Nb", "4c", 0.2093, 0.748, 0.4314], ["P", "4c", 0.0571, 0.6539, 0.1226], ["S", "4c", 0.0601, 0.6187, 0.3997], ["S", "4c", 0.0663, 0.8128, 0.6464], ["S", "4c", 0.0655, 0.8765, 0.3901], ["S", "4c", 0.0716, 0.5327, 0.9455], ["S", "4c", 0.0736, 0.2718, 0.0804], ["S", "4c", 0.1508, 0.357, 0.6815], ["S", "4c", 0.1704, 0.1074, 0.596], ["S", "4c", 0.1902, 0.7238, 0.0713], ["S", "4c", 0.2001, 0.3869, 0.4196], ["S", "4c", 0.2211, 0.1325, 0.3328]], "relaxed_in": "r²SCAN+rVV10", "starting_structure": "a measured one from the Crystallography Open Database"}}, "values": {"exfoliation_energy_meV_per_Å2": 13.8, "exfoliation_energy_meV_per_atom": 48, "layer_band_gap_eV": 1.95, "layer_gap_is_direct": null, "layer_least_direct_gap_eV": 2.0, "layer_least_direct_gap_at": "Γ", "layer_band_gap_hse06_eV": 2.67, "layer_ionisation_energy_eV": 5.36, "layer_electron_affinity_eV": 3.41, "layer_magnetic_order": "none", "layer_thickness_between_outermost_nuclei_Å": 8.0, "layer_strain_when_freed_percent": {"least": -0.9, "greatest": 0.5}, "layer_spacing_in_the_crystal_Å": 7.19, "shortest_contact_between_layers_Å": 3.25}, "ground_state": {"method": "r²SCAN+rVV10", "program": "dft", "energy_above_hull_meV_per_atom": 0, "magnetic_order": "none"}, "notes_on_the_results": {"notes": ["The layer's gap comes out indirect, with its valence top at X and its conduction bottom at Γ, but by under 0.1 eV, too little for the method to settle.", "In HSE06, by the DFT code, at the same positions and without spin–orbit coupling, the layer's gap is 2.67 eV, direct or nearly so. The crystal's gap in HSE06 is 2.36 eV."]}, "run_times": {"this_property": ["r²SCAN+rVV10 single point, 12 runs (52 atoms): from 22 s to 37 s (both of those: 16 k-points) on 16 vCPUs (AMD EPYC), summing to 5.3 min.", "r²SCAN+rVV10 relaxation in a fixed cell, 4 runs (52 atoms, 4 k-points, cell with vacuum): from 53 s (7 steps) to 62 s (8 steps) on 16 vCPUs (AMD EPYC), summing to 3.9 min.", "r²SCAN+rVV10 single point with band energies, 2 runs (52 atoms, 4 k-points, cell with vacuum): 1.8 min (bands at 22 k-points) and 2.7 min (bands at 32 k-points) on 16 vCPUs (AMD EPYC).", "HSE06 single point with band energies, 2 runs (52 atoms): 80 s (4 k-points, bands at 3 k-points) and 84 s (2 k-points, bands at 1 k-point, cell with vacuum) on 32 vCPUs (AMD EPYC).", "Together these used 5.1 vCPU-hours."]}}